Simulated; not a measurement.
{"formula": "Rb3CaNp2O9", "space_group": "P3m1", "property": "Mössbauer parameters", "of": {"nucleus": "237Np"}, "method": {"name": "r²SCAN", "program": "dft", "known_error": "In our tests its isomer shifts missed 6 measured ones by 6 mm/s on average, of a range of 92."}, "notes": ["The parameters are for atoms at rest. They are calculated with harder PAW data than usual. Velocities are for the γ ray of 59.54 keV. They are calculated without the U, on the structure and in the magnetic order that r²SCAN+U gave. The coupling is eQVzz, for the ground level's tabulated quadrupole moment Q of +3886 mb (Stone, IAEA, INDC(NDS)-0833, 2021). A site's number counts its element's sites in the structure's order.", "The isomer shift is against NpAl₂, from the density at the nucleus by a straight line that is fitted to the measured shifts of 6 sites. So few sites, of which only one is in a metal, make the known error itself unsure. The one of Np(VI) was missed by 16 mm/s when it was left out of the fit. We haven't compared this nucleus's calculated couplings with measured ones.", "Spin–orbit coupling is left out, which can move the gradients at and beside Np. In our tests it moved some heavy elements' by next to nothing, and Bi's in Bi₂Se₃ by over half.", "The gradients are those of the magnetic state, whose order, uneven filling of the orbitals or slight distortion can give a site a gradient or an asymmetry that the structure's symmetry forbids.", "The remaining notes are on the crystal's structure and ground state.", "The ground state's moments on neptunium are the spins alone, without the orbital moments that spin–orbit coupling brings. The real moments on neptunium, and their order, may be quite different, or they may vanish.", "With spin–orbit coupling a gap in r²SCAN+U is usually too narrow, so it needn't be nearer the real one than the gap without.", "r²SCAN+U can choose the wrong magnetic order, or give one to a crystal that really has none.", "With a U, an order of the f orbitals can distort a crystal far more than it really does."], "caution": "The crystal's structure or ground state is in some doubt; see the notes after the results.", "values": {"sites": {"Np1": {"isomer_shift_mm_per_s": -80, "quadrupole_coupling_mm_per_s": null}, "Np2": {"isomer_shift_mm_per_s": -58, "quadrupole_coupling_mm_per_s": null}}, "mean_isomer_shift_mm_per_s": -69}, "structure": {"cell": {"a": 6.103, "c": 7.493}, "sites": [["Rb", "1a", 0, 0, 0], ["Rb", "1b", "1/3", "2/3", 0.3392], ["Rb", "1c", "2/3", "1/3", 0.6549], ["Ca", "1a", 0, 0, 0.4944], ["Np", "1b", "1/3", "2/3", 0.8351], ["Np", "1c", "2/3", "1/3", 0.1637], ["O", "3d", 0.1812, 0.8188, 0.6851], ["O", "3d", 0.4958, 0.5042, 0.9941], ["O", "3d", 0.8206, 0.1794, 0.3128]], "relaxed_in": "r²SCAN+U (U = 1 eV on Np)", "starting_structure": "a calculated one from the Alexandria database"}, "ground_state": {"method": "r²SCAN+U", "program": "dft", "energy_above_hull_meV_per_atom": 58, "magnetic_order": "ferromagnetic", "kind_of_order_is_decided_in_this_method": false}, "notes_on_the_results": {"notes": ["At Np1 the calculation gives a quadrupole coupling eQVzz of +17.27 mm/s, from Vzz = +8.82 along c and η = 0, with Vzz in 10²¹ V/m².", "At Np2 the calculation gives a quadrupole coupling eQVzz of +29.02 mm/s, from Vzz = +14.8 along c and η = 0, with Vzz in 10²¹ V/m².", "No quadrupole coupling is given as a value, since the f shell may be partly filled, and this calculation can't be relied on for which of its orbitals are filled.", "No hyperfine field is given, since at Np it usually comes mostly from the 5f electrons' orbital moment, which needs spin–orbit coupling.", "The remaining notes are on the crystal's structure and ground state.", "The crystal's structure is within 0.1 Å of space group P-3m1.", "The crystal's relaxation began in space group P-3m1 with 15 atoms in the primitive cell, and didn't keep that symmetry.", "The magnetic order is undecided, since the lowest states are too close to rank with confidence.", "The electrons with a U may settle in several states, and this is the lowest that a search found in this cell."]}, "run_times": {"this_property": ["r²SCAN single point, 2 runs (15 atoms, spin-polarised): 33 s (36 k-points) and 2.2 min (144 k-points) on 4 vCPUs (Intel Xeon).", "r²SCAN single point with electric field gradients (15 atoms, 144 k-points, spin-polarised, 800 eV cutoff): 1.9 min on 4 vCPUs (AMD EPYC).", "Together these used 19 vCPU-minutes."]}}